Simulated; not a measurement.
{"formula": "Zr3Hg", "space_group": "Pm-3n", "property": "relaxed structure and formation energy", "method": {"name": "r²SCAN", "program": "our DFT code", "known_error": "On alloys and other crystals with few anions or none in our tests, it missed measured formation enthalpies by 0.05 eV per atom and volumes by 1.5% on average."}, "notes": ["A learned potential took the relaxation's first steps, and DFT finished it. No distortion of lower symmetry was looked for, except any that an order of spins or orbitals brings, so the crystal may be unstable against one.", "The values with spin–orbit coupling rest on a further run, with no atom moved. All the others leave it out. In our tests on six compounds, our DFT code and VASP differed by 0.01 eV per atom on average in the coupling's effect on the formation energy.", "The hull is built from a list of measured and predicted phases of these elements, in the same method. Most of those were relaxed by a learned potential and then loosely by DFT, which in a few left the potential's cell as it was.", "In our tests the cohesive energies of 22 transition metals missed by 0.4 eV per atom on average, and a compound carries its elements' errors in proportion.", "The states at the Fermi level are averaged over about 0.1 eV."], "structure": {"cell": {"a": 5.585}, "sites": [["Zr", "6c", 0.25, 0, 0.5], ["Hg", "2a", 0, 0, 0]], "relaxed_in": "r²SCAN", "before_relaxation": {"source": "a measured one from the Crystallography Open Database", "space_group": "Pm-3n", "cell": {"a": 5.56}, "sites": [["Zr", "6c", 0.25, 0, 0.5], ["Hg", "2a", 0, 0, 0]]}}, "values": {"formation_energy_eV_per_atom": -0.217, "energy_above_hull_meV_per_atom": 0, "cohesive_energy_eV_per_atom": 4.6, "band_gap_eV": 0.0, "states_at_fermi_level_per_eV_per_atom": 0.73, "unenhanced_sommerfeld_coefficient_mJ_per_K2_per_mol_of_atoms": 1.72, "density_g_per_cm3": 9.04, "volume_Å3_per_atom": 21.77, "magnetic_order": "none", "formation_energy_with_spin_orbit_eV_per_atom": -0.263, "band_gap_with_spin_orbit_eV": 0.0, "states_at_fermi_level_with_spin_orbit_per_eV_per_atom": 0.73, "dimensions_of_bonding": 3, "is_polar": false, "nearest_neighbours_Å": {"Zr–Zr": 2.79, "Zr–Hg": 3.12}, "neighbours": {"Zr": "10 Zr (2 at 2.79 and 8 at 3.42 Å) and 4 Hg at 3.12 Å", "Hg": "12 Zr at 3.12 Å [icosahedron]"}, "lowest_mixture_of_other_formulas": [{"formula": "Zr2Hg", "space_group": "I4/mmm", "share_of_atoms": 0.75, "formation_energy_eV_per_atom": -0.195, "structure_is_by_analogy": true}, {"formula": "Zr", "share_of_atoms": 0.25}], "energy_above_that_mixture_meV_per_atom": -70}, "measured": ["Measured at an unlisted temperature: a = 5.560 Å (Vielhaber and Luo, Solid State Communications 5, 221, 1967; COD 1539214). The relaxed volume is 1.4% larger.", "Measured: volume 21.48 Å³/atom (diffraction)."], "notes_on_the_results": {"notes": ["The formation energy is relative to ω-Zr (lower in r²SCAN than its usual form) and solid Hg.", "Only estimates put some other structures of this formula higher, so one may still be lower. They rest partly on a stored DFT result in VASP's r²SCAN+D4, shifted by a fit to the scale of our DFT code's r²SCAN, and partly on a structure that a learned potential relaxed, and DFT didn't. The nearest are in space groups Pm-3m and I4/mmm, and are estimated to lie about 55 and 60 meV per atom higher.", "The relaxed crystal is itself among the listed phases, one from the Materials Project, and the Materials Project or the COD lists a sample in its space group.", "No lower state came from starting with parallel or opposed spins."]}, "run_times": {"relaxation_and_ground_state": ["Our DFT code, r²SCAN single point, 9 runs: from 4 s (8 atoms, 256 k-points, light settings) to 1.8 min (16 atoms, 128 k-points, spin-polarised, light settings) on 4 vCPUs (Intel Xeon), summing to 6.4 min.", "Our DFT code, r²SCAN single point, 2 runs (16 atoms, 128 k-points, spin-polarised, light settings): 23 to 43 s each on 16 vCPUs (Intel Xeon).", "Our DFT code, r²SCAN relaxation (8 atoms, 256 k-points, 4 steps): 27 s on 4 vCPUs (Intel Xeon).", "Our DFT code, r²SCAN single point with band energies (8 atoms, 256 k-points, bands at 68 k-points): 18 s on 4 vCPUs (Intel Xeon).", "Our DFT code, r²SCAN single point with density of states (8 atoms, 108 k-points, 864-point k-mesh for the density of states): 11 s on 4 vCPUs (Intel Xeon).", "Our DFT code, r²SCAN+SOC single point with density of states (8 atoms, 108 k-points, 864-point k-mesh for the density of states): 22 s on 16 vCPUs (Intel Xeon).", "Together these used 53 vCPU-minutes."]}}